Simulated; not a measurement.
{"material": "amorphous SiO₂/largely crystalline HfO₂ with an oxide layer of 75% Te and 25% Zr", "family": "dipole layers between amorphous silica and largely crystalline hafnia", "design": {"dopant": "Te", "codopant": "Zr", "share": 25}, "added_cations_1e14_per_cm2": {"Te": 5.44, "Zr": 1.81}, "method": "Learned potentials made this structure. NEP89 quenched the two films, and PET-MAD relaxed them, and then, with every mass set to 25 u, melted the middle of the stack at 5000 K, held it at 3200 K for 4.5 ps, cooled it to 1400 K in 9 ps and then to 100 K, and relaxed it. r²SCAN at 500 eV (PAW, Γ point, dipole correction) then relaxed it for up to 12 steps, towards 0.12 eV/Å. Atoms tagged 0 stayed where the potentials put them, and those tagged 2 moved as one body. The undoped stacks' and crystalline oxides' values were calculated beforehand in the DFT code, with the same PAW files. A threshold shift is the vacuum step of a blank, which is the same stack with a layer of HfO₂, less this stack's.", "check_against_measurements": "This method missed its check: for six elements, differences between mean shifts were 0.32 V off, where 0.25 was allowed and predicting no change gives 0.44. That supports a large change's direction, and not its size. The other quantities are unchecked. No measured shift was compared for Te. No measured shift was compared for Zr.", "limits": "There is no silicon channel, gate metal or fixed charge, and the layer was put at the interface by hand. The potentials have no explicit long-range electrostatics. PET-MAD's energies favour large dipoles more than r²SCAN's do, so it probably exaggerates differences between layers. The slab's free faces can set its gap. The melt's height is fixed by an assumed volume for each oxide, which the added thickness mostly repeats.", "note": "This is one small glass. Its step scatters from glass to glass by 0.6 to 1.2 V, depending on the layer, so only the mean of many is a prediction. A state's shares are as the DFT code divides it among the atoms, and another division would give other shares.", "zero_of_the_shifts": "The blank only adds HfO₂ to HfO₂, which should shift nothing, yet its vacuum step lies 0.26 ± 0.05 V from that of the stack with no layer, for an unknown cause. So the zero of these shifts is unsure by about that much, and those from the blank were mostly more negative than the measured ones.", "threshold_shift_of_all_cells_V": {"mean": -0.697, "standard_error": 0.067, "cells": 126, "mean_from_the_stack_with_no_layer": -0.439}, "left_out_of_the_mean_because": "the gap was under 0.2 eV", "r2SCAN": {"vacuum_step_hafnia_less_silica_eV": -3.729, "slab_gap_eV": 0.074, "highest_filled_state_shares": {"O": 0.92, "Si": 0.08, "Hf": 0.0, "Te": 0.0, "Zr": 0.0}, "lowest_empty_state_shares": {"O": 0.44, "Si": 0.0, "Hf": 0.1, "Te": 0.42, "Zr": 0.03}, "threshold_shift_V": 2.763, "largest_force_left_eV_per_angstrom": 0.061, "dopants": {"Te": {"effective_coordination_number": 3.35, "oxygen_bond_angstrom": 1.924, "share_of_its_oxygens_on_Si": 0.11, "share_of_its_oxygens_on_Hf": 0.63}, "Zr": {"effective_coordination_number": 4.95, "oxygen_bond_angstrom": 2.06, "share_of_its_oxygens_on_Si": 0.36, "share_of_its_oxygens_on_Hf": 0.64}}, "Si_O_Si_bridges": 43, "oxygens_on_one_Si": 10, "O_O_bonds": 0}, "structure_from_the_learned_potentials": {"cell_angstrom": [10.5, 10.5, 30.0], "elements": "O Si Si Si O O O Si O O O O O O O Si O O Si Si O O Si O O Si O O Si O Si O Si O Si O O O Si O O O O O Si Si O O O Si O O O O Si O O Si O O O O O Si O Si O Si Si Si O O O O Hf O O O Hf Hf O Hf O Hf Hf O O Hf O O O O Hf O O O O Hf Hf O O O Hf O O Hf O O O O Hf O Hf Hf O O Hf Hf Hf O O O O O O O O O Hf O O Hf Hf Hf Hf O O O O Hf O O O O Te O O Te O Te O O O Te Te O O O Zr Te O O O O O O Zr O", "tags": "000101011001010100111011011100010111100000010000100101010111101011000101121212111112222212121112122222221121222112121211212212111121221211222111111111111111111111111111", "positions_angstrom": [[7.743, 0.365, 5.764], [9.655, 6.299, 8.383], [7.18, 1.645, 6.64], [8.195, 6.268, 11.172], [1.966, 5.513, 5.967], [2.653, 4.024, 9.892], [10.245, 7.582, 7.598], [2.223, 9.612, 10.546], [2.537, 0.628, 11.092], [6.762, 8.245, 5.57], [7.498, 1.3, 8.218], [7.064, 2.118, 15.488], [8.402, 5.485, 7.733], [5.95, 9.568, 12.404], [0.429, 5.288, 8.305], [10.043, 0.027, 11.437], [3.124, 0.401, 6.991], [3.268, 7.054, 7.729], [2.6, 7.145, 15.57], [1.553, 3.841, 11.06], [6.771, 5.467, 11.04], [9.973, 4.476, 6.013], [5.257, 5.975, 11.334], [5.118, 7.179, 12.395], [5.882, 6.712, 7.558], [10.457, 5.667, 13.03], [7.706, 7.723, 11.641], [7.209, 9.956, 10.273], [1.796, 0.036, 7.861], [5.55, 1.588, 6.44], [4.544, 6.226, 8.316], [0.656, 9.372, 11.027], [3.195, 3.532, 8.407], [9.155, 6.541, 9.904], [1.885, 1.337, 12.399], [9.491, 0.854, 10.18], [2.414, 0.839, 13.808], [1.057, 1.199, 8.755], [6.973, 10.341, 8.766], [4.412, 6.795, 5.431], [4.245, 4.676, 7.933], [9.366, 8.758, 5.579], [4.045, 2.17, 8.516], [4.401, 4.768, 12.103], [7.913, 9.271, 6.159], [8.308, 4.665, 6.336], [7.144, 5.593, 5.532], [2.264, 9.379, 8.906], [2.234, 2.91, 12.246], [2.872, 6.86, 6.151], [5.365, 10.351, 8.408], [4.616, 6.391, 9.926], [7.734, 9.245, 7.808], [3.382, 8.786, 11.372], [6.051, 6.814, 5.946], [0.28, 3.062, 10.509], [7.751, 3.126, 6.31], [7.39, 9.282, 11.707], [8.796, 9.901, 12.32], [4.047, 9.046, 14.028], [0.121, 7.259, 13.28], [1.903, 3.441, 7.395], [9.016, 5.444, 12.3], [0.908, 4.65, 6.872], [1.126, 5.134, 11.992], [4.548, 8.704, 12.53], [0.64, 10.018, 6.89], [0.274, 8.526, 6.399], [4.538, 0.976, 7.558], [10.271, 2.041, 9.303], [1.712, 7.989, 5.761], [0.292, 1.024, 12.471], [0.188, 0.715, 18.66], [2.389, 5.744, 22.748], [2.435, 0.529, 18.591], [10.362, 2.249, 22.541], [7.878, 8.166, 14.45], [2.39, 9.244, 22.751], [5.195, 2.106, 20.394], [4.738, 5.815, 20.469], [6.848, 2.152, 19.229], [10.308, 5.579, 20.362], [3.84, 0.403, 20.216], [3.855, 9.243, 24.148], [6.52, 0.5, 23.046], [7.635, 2.251, 22.749], [5.107, 5.749, 22.564], [6.52, 7.498, 23.047], [1.686, 2.591, 18.923], [5.15, 0.497, 24.521], [8.438, 5.977, 19.727], [7.965, 4.0, 24.565], [0.06, 9.404, 20.348], [3.944, 3.762, 20.218], [0.716, 7.452, 20.805], [7.632, 9.25, 22.752], [3.562, 7.565, 16.832], [3.855, 2.243, 24.148], [9.112, 2.248, 24.129], [10.404, 7.498, 24.496], [7.964, 0.501, 24.564], [10.36, 5.747, 22.541], [3.854, 5.743, 24.146], [5.107, 9.249, 22.565], [8.806, 8.834, 19.496], [2.984, 10.279, 15.306], [2.707, 7.493, 24.565], [1.266, 0.505, 20.899], [2.707, 3.993, 24.564], [5.15, 7.495, 24.522], [1.275, 0.493, 23.029], [1.782, 6.002, 16.418], [10.286, 5.51, 16.489], [1.275, 3.993, 23.026], [9.177, 0.646, 20.693], [2.707, 0.493, 24.569], [7.412, 4.177, 19.044], [9.112, 5.747, 24.129], [0.079, 2.21, 20.396], [6.306, 4.043, 20.882], [10.405, 3.995, 24.497], [8.683, 4.388, 17.17], [10.402, 0.498, 24.497], [5.15, 3.997, 24.523], [2.956, 5.59, 19.314], [5.108, 2.25, 22.566], [3.893, 10.244, 17.29], [6.199, 7.498, 20.923], [4.917, 9.258, 20.504], [1.652, 0.728, 16.646], [2.39, 2.242, 22.751], [7.263, 7.501, 19.07], [1.274, 7.494, 23.027], [9.111, 9.248, 24.129], [7.762, 0.262, 19.38], [7.634, 5.749, 22.75], [1.608, 9.119, 18.897], [5.98, 5.817, 18.967], [7.965, 7.498, 24.563], [6.52, 3.999, 23.047], [10.36, 9.248, 22.541], [0.981, 4.026, 20.966], [6.332, 9.905, 15.786], [4.393, 1.379, 15.382], [6.321, 8.036, 15.48], [6.149, 3.886, 17.331], [4.137, 2.054, 18.436], [7.115, 3.964, 15.729], [0.476, 5.97, 18.499], [3.132, 3.756, 18.443], [1.699, 8.479, 15.258], [8.4, 0.568, 17.528], [3.775, 7.697, 19.966], [3.72, 4.559, 13.862], [10.11, 1.15, 16.791], [3.241, 6.391, 14.258], [5.354, 4.689, 14.752], [7.139, 7.46, 17.075], [9.889, 8.482, 14.664], [5.579, 0.937, 16.742], [6.31, 0.412, 20.986], [6.247, 9.334, 18.984], [9.969, 10.302, 15.485], [9.746, 7.296, 16.209], [9.249, 3.579, 19.782], [9.544, 2.856, 8.203], [2.256, 7.246, 18.427], [10.424, 4.961, 14.526]]}, "structure_after_r2SCAN": {"cell_angstrom": [10.5, 10.5, 30.0], "elements": "O Si Si Si O O O Si O O O O O O O Si O O Si Si O O Si O O Si O O Si O Si O Si O Si O O O Si O O O O O Si Si O O O Si O O O O Si O O Si O O O O O Si O Si O Si Si Si O O O O Hf O O O Hf Hf O Hf O Hf Hf O O Hf O O O O Hf O O O O Hf Hf O O O Hf O O Hf O O O O Hf O Hf Hf O O Hf Hf Hf O O O O O O O O O Hf O O Hf Hf Hf Hf O O O O Hf O O O O Te O O Te O Te O O O Te Te O O O Zr Te O O O O O O Zr O", "tags": "000101011001010100111011011100010111100000010000100101010111101011000101121212111112222212121112122222221121222112121211212212111121221211222111111111111111111111111111", "positions_angstrom": [[7.743, 0.365, 5.764], [9.655, 6.299, 8.383], [7.18, 1.645, 6.64], [8.28, 6.282, 11.164], [1.966, 5.513, 5.967], [2.717, 4.028, 9.898], [10.245, 7.582, 7.598], [2.285, 9.639, 10.526], [2.609, 0.671, 11.022], [6.762, 8.245, 5.57], [7.498, 1.3, 8.218], [7.276, 2.091, 15.223], [8.402, 5.485, 7.733], [6.067, 9.538, 12.446], [0.429, 5.288, 8.305], [10.124, 0.071, 11.434], [3.124, 0.401, 6.991], [3.268, 7.054, 7.729], [2.883, 7.132, 15.381], [1.602, 3.835, 11.028], [6.885, 5.45, 11.001], [9.973, 4.476, 6.013], [5.369, 5.932, 11.269], [5.229, 7.14, 12.324], [5.882, 6.712, 7.558], [10.598, 5.695, 12.946], [7.781, 7.735, 11.622], [7.228, 9.968, 10.276], [1.796, 0.036, 7.861], [5.55, 1.588, 6.44], [4.544, 6.226, 8.316], [0.743, 9.402, 11.077], [3.195, 3.532, 8.407], [9.234, 6.561, 9.915], [1.98, 1.357, 12.345], [9.531, 0.879, 10.203], [2.607, 0.788, 13.697], [1.057, 1.199, 8.755], [6.973, 10.341, 8.766], [4.412, 6.795, 5.431], [4.245, 4.676, 7.933], [9.366, 8.758, 5.579], [4.045, 2.17, 8.516], [4.583, 4.683, 12.054], [7.913, 9.271, 6.159], [8.308, 4.665, 6.336], [7.144, 5.593, 5.532], [2.264, 9.379, 8.906], [2.302, 2.944, 12.258], [2.872, 6.86, 6.151], [5.365, 10.351, 8.408], [4.656, 6.38, 9.92], [7.734, 9.245, 7.808], [3.479, 8.834, 11.353], [6.051, 6.814, 5.946], [0.341, 3.03, 10.535], [7.751, 3.126, 6.31], [7.493, 9.297, 11.688], [8.885, 9.918, 12.315], [4.201, 8.89, 13.993], [0.353, 7.273, 13.2], [1.903, 3.441, 7.395], [9.106, 5.507, 12.33], [0.908, 4.65, 6.872], [1.227, 5.169, 11.902], [4.67, 8.66, 12.454], [0.64, 10.018, 6.89], [0.274, 8.526, 6.399], [4.538, 0.976, 7.558], [10.275, 2.076, 9.271], [1.712, 7.989, 5.761], [0.395, 1.035, 12.496], [0.541, 0.681, 18.466], [2.788, 5.675, 22.531], [2.807, 0.47, 18.418], [10.761, 2.18, 22.325], [8.185, 8.063, 14.329], [2.789, 9.176, 22.534], [5.593, 2.048, 20.175], [5.137, 5.742, 20.246], [7.241, 2.099, 19.039], [10.672, 5.498, 20.17], [4.238, 0.336, 20.024], [4.254, 9.174, 23.932], [6.919, 0.431, 22.83], [8.034, 2.183, 22.532], [5.506, 5.681, 22.348], [6.919, 7.429, 22.83], [2.086, 2.54, 18.751], [5.549, 0.428, 24.304], [8.816, 5.927, 19.521], [8.365, 3.931, 24.348], [0.437, 9.329, 20.133], [4.345, 3.71, 20.007], [1.098, 7.387, 20.614], [8.031, 9.181, 22.535], [3.894, 7.534, 16.613], [4.254, 2.174, 23.932], [9.511, 2.18, 23.912], [10.803, 7.43, 24.279], [8.363, 0.432, 24.347], [10.76, 5.679, 22.325], [4.253, 5.675, 23.93], [5.506, 9.18, 22.349], [9.198, 8.78, 19.243], [3.238, 10.248, 15.165], [3.106, 7.424, 24.348], [1.651, 0.438, 20.682], [3.106, 3.925, 24.348], [5.55, 7.426, 24.305], [1.674, 0.425, 22.813], [2.08, 6.003, 16.277], [10.57, 5.528, 16.36], [1.674, 3.924, 22.81], [9.562, 0.567, 20.501], [3.106, 0.424, 24.353], [7.805, 4.118, 18.797], [9.511, 5.678, 23.912], [0.461, 2.152, 20.184], [6.698, 3.985, 20.682], [10.805, 3.926, 24.281], [8.995, 4.378, 17.018], [10.802, 0.429, 24.28], [5.55, 3.928, 24.306], [3.378, 5.525, 19.067], [5.507, 2.181, 22.349], [4.226, 10.194, 17.119], [6.608, 7.441, 20.702], [5.314, 9.191, 20.282], [1.994, 0.764, 16.506], [2.789, 2.173, 22.534], [7.648, 7.442, 18.835], [1.674, 7.426, 22.81], [9.51, 9.179, 23.912], [8.158, 0.199, 19.17], [8.033, 5.68, 22.533], [1.976, 9.066, 18.7], [6.369, 5.749, 18.755], [8.364, 7.429, 24.347], [6.919, 3.93, 22.831], [10.759, 9.179, 22.325], [1.377, 3.958, 20.761], [6.676, 9.812, 15.617], [4.704, 1.281, 15.152], [6.597, 7.959, 15.265], [6.475, 3.805, 17.134], [4.531, 2.006, 18.252], [7.347, 3.927, 15.488], [0.863, 5.918, 18.354], [3.524, 3.684, 18.23], [1.929, 8.45, 15.168], [8.762, 0.636, 17.34], [4.168, 7.638, 19.765], [3.932, 4.455, 13.789], [10.478, 1.183, 16.621], [3.423, 6.28, 14.089], [5.578, 4.639, 14.68], [7.38, 7.36, 16.859], [10.171, 8.49, 14.573], [5.934, 0.878, 16.472], [6.711, 0.346, 20.774], [6.644, 9.278, 18.767], [10.312, 10.33, 15.362], [10.038, 7.326, 16.156], [9.639, 3.524, 19.586], [9.542, 2.905, 8.226], [2.62, 7.18, 18.222], [10.63, 4.976, 14.433]]}, "run_times": ["melt and quench of 2 cells with the learned potential PET-MAD, 64 runs (168 atoms): 2,189 to 7,628 s each on 4 vCPUs (AMD EPYC, Intel Xeon).", "r²SCAN relaxation, 128 runs (168 atoms): 124 to 956 s each on 16 vCPUs (AMD EPYC, Intel Xeon).", "HSE06 single point, 3 runs (168 atoms): 392 to 545 s each on 16 vCPUs (AMD EPYC)."]}